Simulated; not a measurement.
{"material": "amorphous SiO₂/largely crystalline HfO₂ with an oxide layer of 75% Cs and 25% Ga", "family": "dipole layers between amorphous silica and largely crystalline hafnia", "design": {"dopant": "Ga", "codopant": "Cs", "share": 75}, "added_cations_1e14_per_cm2": {"Cs": 5.44, "Ga": 1.81}, "method": "Learned potentials made this structure. NEP89 quenched the two films, and PET-MAD relaxed them, and then, with every mass set to 25 u, melted the middle of the stack at 5000 K, held it at 3200 K for 4.5 ps, cooled it to 1400 K in 9 ps and then to 100 K, and relaxed it. r²SCAN at 500 eV (PAW, Γ point, dipole correction) then relaxed it for up to 12 steps, towards 0.12 eV/Å. Atoms tagged 0 stayed where the potentials put them, and those tagged 2 moved as one body. The undoped stacks' and crystalline oxides' values were calculated beforehand in the DFT code, with the same PAW files. A threshold shift is the vacuum step of a blank, which is the same stack with a layer of HfO₂, less this stack's.", "check_against_measurements": "This method missed its check: for six elements, differences between mean shifts were 0.32 V off, where 0.25 was allowed and predicting no change gives 0.44. That supports a large change's direction, and not its size. The other quantities are unchecked. No measured shift was compared for Cs. No measured shift was compared for Ga.", "limits": "There is no silicon channel, gate metal or fixed charge, and the layer was put at the interface by hand. The potentials have no explicit long-range electrostatics. PET-MAD's energies favour large dipoles more than r²SCAN's do, so it probably exaggerates differences between layers. The slab's free faces can set its gap. The melt's height is fixed by an assumed volume for each oxide, which the added thickness mostly repeats.", "note": "This is one small glass. Its step scatters from glass to glass by 0.6 to 1.2 V, depending on the layer, so only the mean of many is a prediction. A state's shares are as the DFT code divides it among the atoms, and another division would give other shares.", "zero_of_the_shifts": "The blank only adds HfO₂ to HfO₂, which should shift nothing, yet its vacuum step lies 0.26 ± 0.05 V from that of the stack with no layer, for an unknown cause. So the zero of these shifts is unsure by about that much, and those from the blank were mostly more negative than the measured ones.", "threshold_shift_of_all_cells_V": {"mean": -1.679, "standard_error": 0.126, "cells": 123, "mean_from_the_stack_with_no_layer": -1.419}, "r2SCAN": {"vacuum_step_hafnia_less_silica_eV": -1.027, "slab_gap_eV": 3.431, "highest_filled_state_shares": {"O": 0.94, "Si": 0.05, "Hf": 0.0, "Cs": 0.01, "Ga": 0.0}, "lowest_empty_state_shares": {"O": 0.52, "Si": 0.04, "Hf": 0.18, "Cs": 0.24, "Ga": 0.02}, "threshold_shift_V": -0.764, "largest_force_left_eV_per_angstrom": 0.071, "dopants": {"Cs": {"effective_coordination_number": 5.33, "oxygen_bond_angstrom": 3.073, "share_of_its_oxygens_on_Si": 0.54, "share_of_its_oxygens_on_Hf": 0.46}, "Ga": {"effective_coordination_number": 4.52, "oxygen_bond_angstrom": 1.913, "share_of_its_oxygens_on_Si": 0.2, "share_of_its_oxygens_on_Hf": 0.8}}, "Si_O_Si_bridges": 47, "oxygens_on_one_Si": 3, "O_O_bonds": 0}, "structure_from_the_learned_potentials": {"cell_angstrom": [10.5, 10.5, 30.0], "elements": "O O Si O Si O Si O O O O Si O Si O O Si O O O O O O Si O O O O Si O O O Si Si Si O O Si O O Si O Si O O Si Si O O Si O Si Si O Si Si O O O O O O O O O O O Si O O Si Si Hf O O Hf O Hf Hf O O O O O O Hf O Hf O O O O O Hf Hf O Hf Hf O O Hf Hf O O Hf Hf Hf O O Hf O Hf O O O O O O Hf Hf O O O Hf O Hf O O O O O O O O O O O O Hf O O O Hf Hf Cs Cs O O Cs O Cs O Cs O O Ga Ga Cs", "tags": "11100011000100101010111111001111011110100100110001010000101110011011010122222211221222221121222212211121121121211122221212121121112111112112112111111111111111", "positions_angstrom": [[7.145, 2.946, 10.53], [3.021, 5.411, 10.076], [1.513, 5.902, 10.494], [10.055, 2.446, 8.989], [4.059, 4.326, 6.039], [10.076, 6.903, 7.831], [2.084, 8.035, 12.385], [7.972, 1.285, 12.477], [9.13, 8.247, 5.952], [6.52, 6.773, 7.794], [8.006, 0.011, 5.884], [4.471, 8.901, 10.801], [5.602, 4.932, 5.973], [1.937, 6.441, 5.731], [1.254, 7.326, 9.752], [5.473, 0.71, 6.622], [8.555, 5.216, 12.852], [7.048, 4.171, 8.026], [7.401, 6.463, 12.624], [9.766, 10.467, 7.737], [8.991, 0.412, 10.21], [5.643, 8.096, 10.031], [3.662, 9.562, 9.549], [3.106, 0.595, 9.374], [4.881, 3.746, 9.535], [9.029, 5.44, 11.296], [3.003, 5.303, 5.193], [2.064, 6.485, 7.356], [8.985, 0.106, 11.823], [9.697, 5.384, 13.953], [2.206, 3.112, 9.209], [7.612, 3.839, 13.018], [3.913, 1.186, 6.466], [7.759, 6.419, 10.959], [6.455, 4.056, 9.553], [4.974, 10.077, 11.856], [1.506, 6.481, 12.008], [9.46, 9.825, 6.247], [6.578, 5.474, 10.343], [7.665, 1.368, 8.079], [1.809, 9.397, 5.989], [8.043, 7.547, 9.83], [6.841, 5.403, 6.971], [6.835, 9.361, 7.998], [8.523, 9.178, 12.23], [0.748, 3.072, 9.954], [6.793, 7.977, 8.853], [0.389, 10.054, 5.463], [3.007, 0.001, 5.756], [4.364, 1.102, 11.866], [3.948, 2.685, 5.747], [3.399, 4.175, 9.071], [1.074, 7.456, 8.192], [0.328, 6.162, 5.426], [9.141, 1.09, 8.753], [9.542, 6.713, 6.304], [2.864, 1.151, 12.549], [3.537, 4.511, 7.52], [4.141, 1.45, 10.31], [5.482, 2.161, 12.507], [0.526, 4.701, 10.107], [3.166, 1.264, 7.911], [1.465, 8.93, 7.551], [0.93, 2.431, 11.418], [3.662, 7.871, 11.805], [2.218, 7.992, 5.226], [10.45, 0.52, 12.484], [7.078, 2.545, 12.108], [8.254, 5.712, 6.191], [1.629, 0.593, 10.01], [6.946, 0.243, 7.128], [1.386, 0.712, 11.673], [9.852, 8.774, 24.37], [2.848, 2.277, 22.801], [8.097, 4.681, 24.796], [8.1, 0.867, 23.281], [9.846, 2.279, 22.798], [4.599, 0.867, 23.284], [2.508, 5.312, 17.336], [8.127, 1.33, 21.057], [2.848, 7.524, 22.784], [1.1, 9.919, 24.802], [6.394, 0.515, 19.158], [8.103, 9.923, 24.802], [9.85, 4.997, 22.982], [6.35, 8.776, 24.374], [6.348, 10.251, 22.992], [1.101, 6.112, 23.264], [1.044, 1.087, 21.159], [6.516, 3.322, 19.074], [4.596, 9.922, 24.807], [2.423, 1.935, 19.221], [9.855, 7.525, 22.782], [2.85, 3.53, 24.382], [6.349, 3.533, 24.378], [8.098, 2.237, 24.753], [4.976, 4.793, 19.156], [9.848, 3.531, 24.38], [9.851, 10.251, 22.986], [2.592, 9.273, 19.999], [4.453, 10.229, 19.535], [9.685, 7.619, 20.727], [4.601, 2.235, 24.758], [1.637, 7.08, 18.313], [6.459, 7.217, 20.596], [1.1, 0.866, 23.28], [2.629, 3.079, 20.739], [1.066, 6.608, 20.975], [1.1, 7.476, 24.74], [8.372, 10.239, 19.186], [1.1, 4.675, 24.798], [10.398, 8.141, 17.632], [3.52, 0.084, 17.898], [8.573, 9.182, 17.588], [6.35, 4.998, 22.976], [8.102, 7.482, 24.735], [6.345, 2.278, 22.797], [2.852, 4.995, 22.984], [3.057, 7.226, 19.982], [8.1, 6.116, 23.262], [9.871, 1.206, 18.944], [4.601, 4.679, 24.798], [7.893, 8.765, 20.466], [2.849, 8.773, 24.372], [4.613, 3.469, 20.746], [10.003, 2.169, 20.7], [1.095, 2.232, 24.755], [8.193, 6.289, 21.233], [10.329, 9.244, 19.662], [10.195, 7.238, 15.934], [6.352, 7.528, 22.783], [2.724, 4.916, 19.746], [2.097, 5.496, 15.4], [5.01, 8.411, 19.83], [0.547, 3.831, 20.633], [0.806, 4.453, 17.859], [4.603, 7.482, 24.735], [4.649, 6.224, 21.058], [6.224, 2.13, 20.585], [2.85, 10.25, 22.988], [9.714, 6.58, 19.013], [4.613, 0.938, 21.136], [4.6, 6.114, 23.263], [1.473, 0.132, 18.971], [4.391, 5.171, 12.925], [0.853, 1.919, 15.129], [6.531, 6.04, 19.061], [0.962, 9.796, 17.257], [5.458, 1.894, 16.468], [4.13, 4.114, 17.437], [3.612, 8.54, 15.99], [1.756, 7.872, 13.962], [7.75, 8.601, 14.665], [3.988, 6.532, 18.311], [1.714, 9.48, 11.856], [0.702, 6.442, 14.63], [0.68, 5.353, 19.486], [8.422, 4.79, 17.108]]}, "structure_after_r2SCAN": {"cell_angstrom": [10.5, 10.5, 30.0], "elements": "O O Si O Si O Si O O O O Si O Si O O Si O O O O O O Si O O O O Si O O O Si Si Si O O Si O O Si O Si O O Si Si O O Si O Si Si O Si Si O O O O O O O O O O O Si O O Si Si Hf O O Hf O Hf Hf O O O O O O Hf O Hf O O O O O Hf Hf O Hf Hf O O Hf Hf O O Hf Hf Hf O O Hf O Hf O O O O O O Hf Hf O O O Hf O Hf O O O O O O O O O O O O Hf O O O Hf Hf Cs Cs O O Cs O Cs O Cs O O Ga Ga Cs", "tags": "11100011000100101010111111001111011110100100110001010000101110011011010122222211221222221121222212211121121121211122221212121121112111112112112111111111111111", "positions_angstrom": [[7.109, 2.922, 10.514], [3.011, 5.405, 10.07], [1.501, 5.896, 10.48], [10.055, 2.446, 8.989], [4.059, 4.326, 6.039], [10.076, 6.903, 7.831], [2.015, 8.047, 12.33], [7.948, 1.257, 12.45], [9.13, 8.247, 5.952], [6.52, 6.773, 7.794], [8.006, 0.011, 5.884], [4.433, 8.871, 10.774], [5.602, 4.932, 5.973], [1.937, 6.441, 5.731], [1.254, 7.324, 9.748], [5.473, 0.71, 6.622], [8.46, 5.173, 12.808], [7.048, 4.171, 8.026], [7.339, 6.436, 12.581], [9.766, 10.467, 7.737], [8.973, 0.401, 10.196], [5.624, 8.088, 10.015], [3.626, 9.544, 9.528], [3.082, 0.578, 9.359], [4.856, 3.696, 9.518], [8.934, 5.35, 11.248], [3.003, 5.303, 5.193], [2.064, 6.485, 7.356], [8.973, 0.078, 11.802], [9.62, 5.324, 13.882], [2.188, 3.117, 9.194], [7.535, 3.795, 13.008], [3.913, 1.186, 6.466], [7.699, 6.38, 10.924], [6.423, 4.034, 9.538], [4.949, 10.044, 11.831], [1.463, 6.472, 11.991], [9.46, 9.825, 6.247], [6.5, 5.462, 10.307], [7.665, 1.368, 8.079], [1.809, 9.397, 5.989], [8.029, 7.525, 9.83], [6.841, 5.403, 6.971], [6.835, 9.361, 7.998], [8.518, 9.151, 12.202], [0.741, 3.074, 9.949], [6.793, 7.977, 8.853], [0.389, 10.054, 5.463], [3.007, 0.001, 5.756], [4.332, 1.064, 11.845], [3.948, 2.685, 5.747], [3.387, 4.167, 9.065], [1.074, 7.456, 8.192], [0.328, 6.162, 5.426], [9.141, 1.09, 8.753], [9.542, 6.713, 6.304], [2.838, 1.114, 12.525], [3.537, 4.511, 7.52], [4.12, 1.422, 10.296], [5.447, 2.113, 12.492], [0.51, 4.701, 10.106], [3.166, 1.264, 7.911], [1.465, 8.93, 7.551], [0.939, 2.444, 11.42], [3.604, 7.856, 11.775], [2.218, 7.992, 5.226], [10.43, 0.521, 12.443], [7.033, 2.504, 12.084], [8.254, 5.712, 6.191], [1.598, 0.626, 9.972], [6.946, 0.243, 7.128], [1.366, 0.7, 11.642], [9.522, 8.912, 24.125], [2.518, 2.414, 22.556], [7.767, 4.818, 24.552], [7.77, 1.004, 23.036], [9.516, 2.416, 22.553], [4.269, 1.004, 23.04], [2.222, 5.417, 17.152], [7.805, 1.443, 20.824], [2.518, 7.662, 22.54], [0.77, 10.056, 24.557], [6.07, 0.638, 18.928], [7.773, 10.06, 24.558], [9.52, 5.135, 22.737], [6.02, 8.913, 24.129], [6.018, 10.389, 22.747], [0.771, 6.25, 23.02], [0.708, 1.247, 20.919], [6.244, 3.46, 18.868], [4.266, 10.06, 24.562], [2.019, 2.134, 18.966], [9.525, 7.662, 22.537], [2.52, 3.668, 24.138], [6.019, 3.671, 24.133], [7.767, 2.374, 24.509], [4.686, 4.923, 18.934], [9.518, 3.668, 24.135], [9.521, 10.389, 22.741], [2.268, 9.414, 19.776], [4.136, 10.339, 19.332], [9.355, 7.763, 20.487], [4.271, 2.372, 24.513], [1.337, 7.221, 18.081], [6.144, 7.342, 20.349], [0.77, 1.003, 23.035], [2.28, 3.226, 20.498], [0.739, 6.75, 20.74], [0.77, 7.614, 24.495], [8.063, 10.376, 18.951], [0.77, 4.812, 24.553], [10.097, 8.285, 17.392], [3.211, 0.268, 17.717], [8.27, 9.336, 17.346], [6.02, 5.136, 22.732], [7.772, 7.62, 24.491], [6.015, 2.415, 22.553], [2.521, 5.132, 22.739], [2.739, 7.361, 19.75], [7.77, 6.253, 23.018], [9.544, 1.349, 18.707], [4.271, 4.817, 24.554], [7.565, 8.887, 20.211], [2.519, 8.911, 24.128], [4.274, 3.568, 20.475], [9.664, 2.321, 20.457], [0.765, 2.369, 24.51], [7.875, 6.414, 20.99], [9.999, 9.399, 19.437], [9.91, 7.375, 15.692], [6.022, 7.665, 22.539], [2.388, 5.06, 19.5], [1.892, 5.557, 15.198], [4.67, 8.514, 19.591], [0.198, 3.989, 20.4], [0.465, 4.622, 17.614], [4.273, 7.619, 24.491], [4.344, 6.328, 20.811], [5.898, 2.246, 20.344], [2.52, 10.387, 22.744], [9.393, 6.741, 18.768], [4.278, 1.06, 20.904], [4.27, 6.251, 23.018], [1.154, 0.288, 18.74], [4.243, 5.114, 12.924], [0.458, 2.487, 14.753], [6.232, 6.184, 18.806], [0.676, 9.918, 17.044], [5.106, 1.981, 16.28], [3.85, 4.22, 17.225], [3.417, 8.715, 15.861], [1.599, 7.964, 13.883], [7.359, 8.747, 14.509], [3.691, 6.645, 18.087], [1.678, 9.48, 11.746], [0.508, 6.546, 14.501], [0.347, 5.504, 19.246], [8.097, 4.918, 16.914]]}, "run_times": ["melt and quench of 2 cells with the learned potential PET-MAD, 64 runs (158 atoms): 3,193 to 6,081 s each on 4 vCPUs (AMD EPYC).", "r²SCAN relaxation, 125 runs (158 atoms): 126 to 1,366 s each on 16 vCPUs (AMD EPYC, Intel Xeon).", "HSE06 single point, 4 runs (158 atoms): 643 to 978 s each on 16 vCPUs (AMD EPYC, Intel Xeon)."]}